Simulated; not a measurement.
{"formula": "Li4CaCu3F12", "space_group": "Im-3", "property": "band gap", "method": {"name": "HSE06, without phonons or spin–orbit coupling", "program": "dft", "known_error": "In our tests on 44 magnetic insulators of 3d metals, HSE06 missed the measured gap, mostly an edge of absorption, by 0.7 eV on average, and was usually too wide."}, "notes": ["The least direct gap is taken within one spin.", "HSE06's band edges were sought on its k-mesh, at points where the ground state's bands lie at or near their edges, and where its own levels pointed to a narrower gap. So a place that symmetry doesn't fix is usually taken from those bands, and is only rough.", "Excitations within a partly filled d shell can absorb light far below this gap.", "Coordinates of k are in the reciprocal axes of the conventional cell.", "The remaining notes are on the crystal's structure and ground state.", "r²SCAN can choose the wrong magnetic order, or give one to a crystal that really has none."], "caution": "The crystal's structure or ground state is in some doubt; see the notes after the results.", "structure": {"cell": {"a": 7.327}, "sites": [["Li", "8c", 0.25, 0.25, 0.25], ["Ca", "2a", 0, 0, 0], ["Cu", "6b", 0, 0.5, 0.5], ["F", "24g", 0, 0.1722, 0.3062]], "relaxed_in": "r²SCAN", "starting_structure": "a calculated one from the Alexandria database"}, "values": {"band_gap_eV": 5.53, "gap_type": "between opposite spins", "valence_top_at": "H", "conduction_bottom_at": "H", "least_direct_gap_eV": 5.74, "least_direct_gap_at": "near k = (0.29, 0.04, 0.04)", "sizes_of_the_largest_moments_within_atomic_spheres_μB": {"Cu": 0.81}}, "ground_state": {"method": "r²SCAN", "program": "dft", "energy_above_hull_meV_per_atom": 8, "band_gap_eV": 2.4, "magnetic_order": "ferromagnetic", "kind_of_order_is_decided_in_this_method": false}, "notes_on_the_results": {"notes": ["The valence top is in the majority spin, and the conduction bottom in the other.", "The remaining notes are on the crystal's structure and ground state.", "The magnetic order is undecided, since the lowest states are too close to rank with confidence."]}, "run_times": {"this_property": ["HSE06 single point with band energies (20 atoms, 32 k-points, bands at 1 k-point, spin-polarised): 22 s on 16 vCPUs (Intel Xeon)."]}}